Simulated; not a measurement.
{"material": "amorphous Zr₀.₇Si₀.₃O₂ on SiGe", "family": "amorphous insulators on silicon, germanium and other cubic channels", "design": {"channel": "SiGe", "host": "Zr", "guest": "Si", "share": 0.3, "nitrogen": 0}, "what": "one periodic stack of amorphous Zr₀.₇Si₀.₃O₂ and SiGe(001), with two interfaces", "formula": "Zr28Ge44O96Si56", "method": "A stack is periodic, with two abrupt interfaces on SiGe(001), and has no native oxide, interlayer, hydrogen or fixed charge. The insulator has just enough extra anions to take the electrons of the faces' cut bonds. The channel is an unstrained, ordered cell of eight atoms, and not a random alloy. The insulator was melted and quenched between the faces by the learned potential PET-MAD, with every mass set to 25 u, under restraints that keep the channel whole, its back bonds free of anions, the anions apart and the film unpolarised. Then r²SCAN relaxed it for up to about eight steps at one k-point, with the channel's inner planes held, and lined up the two sides by the potentials at their atoms. The insulator's edges are medians over 6 cells of the glass alone, which PET-MAD quenched and r²SCAN relaxed. They are from PBE0 with 1/ε∞ of exact exchange, in one snapshot of PET-MAD's zero-point and 300 K vibrations. The channel's edges are HSE06's at r²SCAN's lattice, with the valence edge raised as spin–orbit coupling raises r²SCAN's. The code is our DFT code, but for the channel's lattice and spin–orbit shift and the glass's ε∞, which are VASP's.", "check_against_measurements": {"summary": "This method failed its check, against internal photoemission from one group on 12 channels and photoemission from seven groups on silicon. Between channels, a change in the insulator's conduction edge over the channel's valence edge was 0.68 eV off (root mean square), where 0.5 was allowed and predicting no change gives 0.70. A change of insulator was 0.69 eV off for electrons, against 0.64, and 0.87 for holes, against 0.92. Without silica, both were about twice as far off as predicting no change. Against internal photoemission, the conduction edges of insulators other than silica lay 0.5 eV too low on silicon, on average, and 0.5 eV too high on germanium. Barriers for holes were 0.7 eV too high on average, and Al₂O₃'s and HfO₂'s on silicon 0.9 to 2.3 eV too high. Nine of the alloy channels weren't compared, SiGe among them. The channel's gap, which the barrier for electrons subtracts, is unchecked, as are the density, the permittivity and the bonds.", "properties": {}}, "caveats": ["The potential feels no long-range field, and it sets where the ions near the interface end up, and so the interface's dipole. Melting eight pairs again in r²SCAN moved their mean barriers by up to 0.7 eV, and the standard errors leave that out.", "A stack has a gap if r²SCAN gives it over 0.3 eV at its one k-point. The others are averaged in, and the mean is unsound if they are the majority.", "By our own rule, a cell is partly crystallised if its cations' strongest Bragg peak is over half a perfect crystal's. Glassy ones have 0.15 to 0.4 of it, and some lie between.", "The hybrid's gaps of these glasses can miss those of real films by about 2 eV either way. Silica's is 9.9 eV against a measured 8.9 (Afanas'ev and Stesmans, 2000)."], "this_stack": {"electron_barrier_ev": 1.985, "hole_barrier_ev": 3.357, "r2scan_gap_at_one_k_point_ev": 0.356}, "mean_of_all_stacks": {"electron_barrier_ev": 1.697, "hole_barrier_ev": 3.646, "percent_with_a_gap": 90.0}, "partly_crystallised": false, "strongest_bragg_peak_of_the_cations": 0.212, "mean_atom_of_the_channel_faces": {"bonds_to_insulator_anions": 2.062, "bonds_to_insulator_cations": 0.0, "bonds_along_the_face": 0.0, "share_with_under_four_bonds": 0.062}, "largest_force_left_ev_angstrom": 0.086, "quench_ps": 13.8, "structure_from_learned_potential": {"lattice_angstrom": [[11.106, 0.0, 0.0], [0.0, 11.106, 0.0], [0.0, 0.0, 31.029]], "sites_fractional": [["Si", 0.0247, 0.0385, 0.451], ["Ge", 0.242, 0.2463, 0.438], ["Si", 0.0037, 0.4692, 0.4565], ["Ge", 0.2706, 0.7745, 0.4413], ["Si", 0.4775, 0.9871, 0.4427], ["Ge", 0.7803, 0.2771, 0.4459], ["Si", 0.5126, 0.4972, 0.4682], ["Ge", 0.7208, 0.7264, 0.4501], ["Si", 0.1162, 0.382, 0.3996], ["Ge", 0.3833, 0.126, 0.3966], ["Si", 0.1182, 0.8878, 0.404], ["Ge", 0.3899, 0.6127, 0.4075], ["Si", 0.6212, 0.3896, 0.4063], ["Ge", 0.8876, 0.1305, 0.4019], ["Si", 0.6193, 0.8731, 0.4029], ["Ge", 0.8888, 0.618, 0.4111], ["Si", 0.0047, 0.2517, 0.3558], ["Ge", 0.2446, 0.0021, 0.3564], ["Si", 0.001, 0.7513, 0.3614], ["Ge", 0.2516, 0.506, 0.3591], ["Si", 0.512, 0.2582, 0.3584], ["Ge", 0.7502, 0.001, 0.36], ["Si", 0.5007, 0.7456, 0.3587], ["Ge", 0.7524, 0.5055, 0.3605], ["Si", 0.1223, 0.125, 0.3132], ["Ge", 0.3778, 0.375, 0.3132], ["Si", 0.1223, 0.625, 0.3132], ["Ge", 0.3778, 0.875, 0.3132], ["Si", 0.6223, 0.125, 0.3132], ["Ge", 0.8778, 0.375, 0.3132], ["Si", 0.6223, 0.625, 0.3132], ["Ge", 0.8778, 0.875, 0.3132], ["Si", 0.0027, 0.0, 0.2684], ["Ge", 0.2472, 0.25, 0.2684], ["Si", 0.0027, 0.5, 0.2684], ["Ge", 0.2472, 0.75, 0.2684], ["Si", 0.5027, 0.0, 0.2684], ["Ge", 0.7472, 0.25, 0.2684], ["Si", 0.5027, 0.5, 0.2684], ["Ge", 0.7472, 0.75, 0.2684], ["Si", 0.1223, 0.375, 0.2237], ["Ge", 0.3778, 0.125, 0.2237], ["Si", 0.1223, 0.875, 0.2237], ["Ge", 0.3778, 0.625, 0.2237], ["Si", 0.6223, 0.375, 0.2237], ["Ge", 0.8778, 0.125, 0.2237], ["Si", 0.6223, 0.875, 0.2237], ["Ge", 0.8778, 0.625, 0.2237], ["Si", 0.0027, 0.25, 0.179], ["Ge", 0.2472, 0.0, 0.179], ["Si", 0.0027, 0.75, 0.179], ["Ge", 0.2472, 0.5, 0.179], ["Si", 0.5027, 0.25, 0.179], ["Ge", 0.7472, 0.0, 0.179], ["Si", 0.5027, 0.75, 0.179], ["Ge", 0.7472, 0.5, 0.179], ["Si", 0.1223, 0.125, 0.1342], ["Ge", 0.3778, 0.375, 0.1342], ["Si", 0.1223, 0.625, 0.1342], ["Ge", 0.3778, 0.875, 0.1342], ["Si", 0.6223, 0.125, 0.1342], ["Ge", 0.8778, 0.375, 0.1342], ["Si", 0.6223, 0.625, 0.1342], ["Ge", 0.8778, 0.875, 0.1342], ["Si", 0.0004, 0.9977, 0.0864], ["Ge", 0.2492, 0.2515, 0.0917], ["Si", 0.9933, 0.5066, 0.0887], ["Ge", 0.246, 0.753, 0.0878], ["Si", 0.5001, 0.0042, 0.0899], ["Ge", 0.7483, 0.2521, 0.0884], ["Si", 0.4971, 0.5047, 0.0879], ["Ge", 0.7555, 0.741, 0.0904], ["Si", 0.1262, 0.3807, 0.051], ["Ge", 0.3836, 0.1407, 0.0452], ["Si", 0.1205, 0.8703, 0.0391], ["Ge", 0.3772, 0.6343, 0.0409], ["Si", 0.624, 0.3836, 0.0444], ["Ge", 0.8788, 0.1295, 0.0419], ["Si", 0.6283, 0.8728, 0.0522], ["Ge", 0.8906, 0.643, 0.037], ["Si", 0.0284, 0.2473, 0.0054], ["Ge", 0.2318, 0.0334, 0.0035], ["Si", 0.0917, 0.7453, 0.9756], ["Ge", 0.2308, 0.5071, 0.9991], ["Si", 0.5346, 0.2376, 0.9995], ["Ge", 0.7325, 0.0021, 0.0021], ["Si", 0.5126, 0.769, 0.0026], ["Ge", 0.7148, 0.5376, 0.9954], ["O", 0.8575, 0.1929, 0.583], ["O", 0.3898, 0.8772, 0.4561], ["O", 0.04, 0.7143, 0.8793], ["O", 0.1989, 0.7645, 0.9412], ["O", 0.9639, 0.2152, 0.7206], ["O", 0.0952, 0.8385, 0.5842], ["Si", 0.7364, 0.4568, 0.6708], ["O", 0.3738, 0.1298, 0.8847], ["O", 0.4645, 0.5772, 0.8061], ["O", 0.6015, 0.6678, 0.9765], ["O", 0.6681, 0.6841, 0.8616], ["Zr", 0.4742, 0.0325, 0.9334], ["O", 0.8526, 0.8976, 0.568], ["O", 0.5403, 0.9069, 0.8967], ["O", 0.6593, 0.1331, 0.7393], ["O", 0.5556, 0.3707, 0.4923], ["O", 0.8883, 0.3565, 0.7879], ["O", 0.5354, 0.4554, 0.8813], ["O", 0.4615, 0.7939, 0.5486], ["Zr", 0.1086, 0.7089, 0.5416], ["O", 0.9309, 0.6888, 0.5344], ["Zr", 0.4219, 0.4452, 0.6379], ["O", 0.0703, 0.2261, 0.8989], ["O", 0.5835, 0.7642, 0.7742], ["O", 0.3032, 0.046, 0.6752], ["O", 0.0007, 0.4591, 0.8961], ["O", 0.4092, 0.6721, 0.905], ["O", 0.3265, 0.2624, 0.8142], ["O", 0.9812, 0.3354, 0.9675], ["O", 0.7262, 0.5511, 0.7883], ["Si", 0.0404, 0.5693, 0.8644], ["O", 0.2264, 0.1078, 0.7556], ["Zr", 0.2416, 0.4376, 0.5384], ["O", 0.4509, 0.0591, 0.8092], ["Zr", 0.7051, 0.9582, 0.8871], ["Si", 0.9703, 0.3227, 0.9148], ["O", 0.2907, 0.2937, 0.4907], ["Si", 0.9882, 0.331, 0.7509], ["O", 0.8175, 0.9356, 0.656], ["O", 0.7184, 0.1792, 0.6553], ["Zr", 0.543, 0.6441, 0.5468], ["Si", 0.8144, 0.7711, 0.5426], ["O", 0.9675, 0.9919, 0.7302], ["O", 0.1156, 0.9118, 0.6779], ["Zr", 0.0013, 0.559, 0.6744], ["O", 0.5489, 0.2611, 0.8426], ["Zr", 0.2272, 0.1445, 0.5307], ["O", 0.9524, 0.0234, 0.4959], ["Zr", 0.5923, 0.2825, 0.7091], ["O", 0.4902, 0.555, 0.5956], ["Zr", 0.1274, 0.0896, 0.6978], ["O", 0.411, 0.5354, 0.506], ["Zr", 0.4525, 0.9691, 0.5491], ["O", 0.31, 0.5267, 0.677], ["O", 0.5997, 0.1031, 0.9899], ["O", 0.7592, 0.8187, 0.4958], ["Zr", 0.9938, 0.9071, 0.6296], ["O", 0.2415, 0.9093, 0.8644], ["O", 0.6329, 0.1197, 0.9019], ["O", 0.7085, 0.6965, 0.5658], ["O", 0.1186, 0.1434, 0.9866], ["O", 0.441, 0.9333, 0.7357], ["O", 0.1544, 0.8546, 0.7734], ["Zr", 0.2598, 0.7279, 0.8801], ["O", 0.8333, 0.2771, 0.9079], ["Si", 0.9661, 0.8262, 0.9025], ["O", 0.1114, 0.3061, 0.7792], ["Zr", 0.757, 0.7866, 0.6879], ["Si", 0.8282, 0.4679, 0.8127], ["O", 0.1393, 0.1297, 0.4648], ["O", 0.696, 0.9272, 0.8195], ["O", 0.0307, 0.9566, 0.9036], ["Zr", 0.5697, 0.4389, 0.813], ["O", 0.1139, 0.3041, 0.552], ["O", 0.4622, 0.8823, 0.9759], ["Zr", 0.4299, 0.8947, 0.6711], ["O", 0.6327, 0.2792, 0.5808], ["O", 0.8471, 0.8359, 0.8729], ["O", 0.2847, 0.0269, 0.9484], ["O", 0.3709, 0.788, 0.8153], ["Zr", 0.3388, 0.1604, 0.6274], ["O", 0.3201, 0.7614, 0.6627], ["Zr", 0.2799, 0.9482, 0.8016], ["O", 0.7386, 0.1916, 0.4939], ["Zr", 0.1662, 0.0715, 0.8963], ["O", 0.1385, 0.6634, 0.7064], ["O", 0.7924, 0.3896, 0.6278], ["O", 0.5229, 0.355, 0.7594], ["O", 0.1682, 0.1004, 0.8301], ["O", 0.8669, 0.7523, 0.7527], ["O", 0.4052, 0.1649, 0.5562], ["Si", 0.447, 0.7033, 0.7823], ["O", 0.5057, 0.0636, 0.486], ["Si", 0.4284, 0.1801, 0.8391], ["O", 0.4535, 0.2677, 0.6629], ["O", 0.7266, 0.9268, 0.7288], ["Si", 0.7471, 0.2568, 0.612], ["O", 0.9302, 0.567, 0.828], ["O", 0.4427, 0.9961, 0.6143], ["O", 0.8045, 0.5845, 0.6757], ["Zr", 0.8127, 0.0602, 0.5384], ["O", 0.7378, 0.4049, 0.847], ["O", 0.6945, 0.4803, 0.942], ["Zr", 0.0306, 0.8201, 0.7303], ["O", 0.1804, 0.1196, 0.5921], ["O", 0.5148, 0.2815, 0.9507], ["O", 0.9617, 0.7777, 0.9527], ["Si", 0.2848, 0.6578, 0.6972], ["Zr", 0.5673, 0.2184, 0.5255], ["O", 0.3207, 0.358, 0.593], ["O", 0.7534, 0.3675, 0.7115], ["O", 0.6395, 0.0445, 0.5507], ["Zr", 0.655, 0.3112, 0.9012], ["Zr", 0.8223, 0.0748, 0.701], ["O", 0.0984, 0.5058, 0.4936], ["O", 0.5901, 0.4567, 0.6688], ["O", 0.0383, 0.4377, 0.6317], ["O", 0.1824, 0.5718, 0.8538], ["O", 0.0992, 0.6069, 0.9927], ["Zr", 0.5735, 0.6105, 0.9078], ["O", 0.1967, 0.7512, 0.49], ["O", 0.1799, 0.2393, 0.6614], ["O", 0.5905, 0.8042, 0.668], ["O", 0.6134, 0.6115, 0.4784], ["O", 0.756, 0.9456, 0.9501], ["Zr", 0.7466, 0.7449, 0.808], ["Zr", 0.0574, 0.2607, 0.6137], ["O", 0.0028, 0.4548, 0.7242], ["O", 0.2013, 0.5817, 0.5703], ["O", 0.3703, 0.6824, 0.7386], ["O", 0.9897, 0.0959, 0.6469], ["Zr", 0.5883, 0.9795, 0.7683], ["Si", 0.2036, 0.2044, 0.7946], ["O", 0.9487, 0.751, 0.6659], ["O", 0.895, 0.376, 0.4691], ["O", 0.2844, 0.9807, 0.5274]]}, "structure_after_r2scan": {"lattice_angstrom": [[11.106, 0.0, 0.0], [0.0, 11.106, 0.0], [0.0, 0.0, 31.029]], "sites_fractional": [["Si", 0.0222, 0.0301, 0.449], ["Ge", 0.238, 0.2391, 0.4372], ["Si", 0.9982, 0.4665, 0.4556], ["Ge", 0.2669, 0.7699, 0.4407], ["Si", 0.4735, 0.9803, 0.4414], ["Ge", 0.7799, 0.2721, 0.4458], ["Si", 0.5107, 0.4903, 0.4646], ["Ge", 0.715, 0.7236, 0.4492], ["Si", 0.1146, 0.3782, 0.4001], ["Ge", 0.381, 0.1235, 0.3965], ["Si", 0.1177, 0.8817, 0.4034], ["Ge", 0.3851, 0.6095, 0.4079], ["Si", 0.6218, 0.383, 0.4068], ["Ge", 0.8861, 0.1279, 0.4015], ["Si", 0.6172, 0.8692, 0.4021], ["Ge", 0.8846, 0.6181, 0.412], ["Si", 0.0029, 0.25, 0.3554], ["Ge", 0.2423, 0.9994, 0.356], ["Si", 0.9985, 0.7487, 0.3608], ["Ge", 0.2495, 0.5027, 0.3586], ["Si", 0.5102, 0.2559, 0.358], ["Ge", 0.7484, 0.9981, 0.3594], ["Si", 0.4969, 0.7426, 0.3583], ["Ge", 0.7507, 0.5026, 0.3605], ["Si", 0.1223, 0.125, 0.3132], ["Ge", 0.3778, 0.375, 0.3132], ["Si", 0.1223, 0.625, 0.3132], ["Ge", 0.3778, 0.875, 0.3132], ["Si", 0.6223, 0.125, 0.3132], ["Ge", 0.8778, 0.375, 0.3132], ["Si", 0.6223, 0.625, 0.3132], ["Ge", 0.8778, 0.875, 0.3132], ["Si", 0.0027, 0.0, 0.2684], ["Ge", 0.2472, 0.25, 0.2684], ["Si", 0.0027, 0.5, 0.2684], ["Ge", 0.2472, 0.75, 0.2684], ["Si", 0.5027, 0.0, 0.2684], ["Ge", 0.7472, 0.25, 0.2684], ["Si", 0.5027, 0.5, 0.2684], ["Ge", 0.7472, 0.75, 0.2684], ["Si", 0.1223, 0.375, 0.2237], ["Ge", 0.3778, 0.125, 0.2237], ["Si", 0.1223, 0.875, 0.2237], ["Ge", 0.3778, 0.625, 0.2237], ["Si", 0.6223, 0.375, 0.2237], ["Ge", 0.8778, 0.125, 0.2237], ["Si", 0.6223, 0.875, 0.2237], ["Ge", 0.8778, 0.625, 0.2237], ["Si", 0.0027, 0.25, 0.179], ["Ge", 0.2472, 0.0, 0.179], ["Si", 0.0027, 0.75, 0.179], ["Ge", 0.2472, 0.5, 0.179], ["Si", 0.5027, 0.25, 0.179], ["Ge", 0.7472, 0.0, 0.179], ["Si", 0.5027, 0.75, 0.179], ["Ge", 0.7472, 0.5, 0.179], ["Si", 0.1223, 0.125, 0.1342], ["Ge", 0.3778, 0.375, 0.1342], ["Si", 0.1223, 0.625, 0.1342], ["Ge", 0.3778, 0.875, 0.1342], ["Si", 0.6223, 0.125, 0.1342], ["Ge", 0.8778, 0.375, 0.1342], ["Si", 0.6223, 0.625, 0.1342], ["Ge", 0.8778, 0.875, 0.1342], ["Si", 0.0006, 0.9959, 0.0857], ["Ge", 0.2523, 0.2482, 0.0919], ["Si", 0.9894, 0.5109, 0.0888], ["Ge", 0.2438, 0.7529, 0.0877], ["Si", 0.5015, 0.0033, 0.0898], ["Ge", 0.7491, 0.2509, 0.0884], ["Si", 0.5, 0.5009, 0.0883], ["Ge", 0.755, 0.7405, 0.0908], ["Si", 0.1172, 0.3721, 0.054], ["Ge", 0.3856, 0.1369, 0.044], ["Si", 0.1208, 0.8667, 0.0371], ["Ge", 0.3863, 0.6377, 0.0422], ["Si", 0.6254, 0.3801, 0.0434], ["Ge", 0.8778, 0.1275, 0.041], ["Si", 0.6299, 0.8717, 0.0521], ["Ge", 0.8924, 0.6512, 0.0361], ["Si", 0.029, 0.242, 0.005], ["Ge", 0.2359, 0.0278, 0.003], ["Si", 0.0957, 0.7423, 0.9735], ["Ge", 0.2237, 0.5164, 0.0124], ["Si", 0.5373, 0.2314, 0.9996], ["Ge", 0.7352, 0.9969, 0.0015], ["Si", 0.5186, 0.7701, 0.0014], ["Ge", 0.7193, 0.5339, 0.996], ["O", 0.8532, 0.1747, 0.5804], ["O", 0.3881, 0.87, 0.4558], ["O", 0.0419, 0.704, 0.8763], ["O", 0.2023, 0.7607, 0.9389], ["O", 0.9678, 0.201, 0.72], ["O", 0.0828, 0.8111, 0.5832], ["Si", 0.7386, 0.4373, 0.6685], ["O", 0.3773, 0.1229, 0.883], ["O", 0.4649, 0.565, 0.8055], ["O", 0.6018, 0.6653, 0.9759], ["O", 0.6716, 0.6706, 0.8603], ["Zr", 0.4767, 0.0315, 0.9327], ["O", 0.848, 0.8837, 0.5673], ["O", 0.5432, 0.9029, 0.8966], ["O", 0.6547, 0.1172, 0.7367], ["O", 0.5524, 0.3654, 0.4924], ["O", 0.8878, 0.3432, 0.7857], ["O", 0.5411, 0.4467, 0.8807], ["O", 0.4631, 0.783, 0.5478], ["Zr", 0.1001, 0.6878, 0.5374], ["O", 0.9211, 0.6779, 0.5282], ["Zr", 0.4211, 0.4319, 0.6363], ["O", 0.074, 0.2139, 0.8979], ["O", 0.5824, 0.7514, 0.7731], ["O", 0.2987, 0.0326, 0.6739], ["O", 0.01, 0.4491, 0.8941], ["O", 0.412, 0.6631, 0.9038], ["O", 0.3299, 0.2532, 0.8118], ["O", 0.9926, 0.3312, 0.9661], ["O", 0.7287, 0.5393, 0.787], ["Si", 0.0465, 0.5589, 0.8618], ["O", 0.2272, 0.1003, 0.7526], ["Zr", 0.2425, 0.4263, 0.5376], ["O", 0.4543, 0.0508, 0.8078], ["Zr", 0.7078, 0.952, 0.8865], ["Si", 0.9774, 0.3143, 0.9137], ["O", 0.2893, 0.2829, 0.4901], ["Si", 0.9902, 0.3185, 0.7495], ["O", 0.8126, 0.9194, 0.6552], ["O", 0.7142, 0.1617, 0.653], ["Zr", 0.5396, 0.6306, 0.5446], ["Si", 0.8078, 0.7598, 0.541], ["O", 0.9648, 0.9787, 0.7288], ["O", 0.1105, 0.8983, 0.6759], ["Zr", 0.0013, 0.5461, 0.6726], ["O", 0.5512, 0.2531, 0.8419], ["Zr", 0.2243, 0.1318, 0.529], ["O", 0.95, 0.0113, 0.494], ["Zr", 0.5895, 0.2684, 0.7076], ["O", 0.4856, 0.5419, 0.5937], ["Zr", 0.1229, 0.0768, 0.6957], ["O", 0.4083, 0.5268, 0.5038], ["Zr", 0.4512, 0.9574, 0.5481], ["O", 0.31, 0.5125, 0.6763], ["O", 0.6032, 0.0974, 0.9897], ["O", 0.7473, 0.8157, 0.496], ["Zr", 0.9875, 0.8906, 0.6274], ["O", 0.2478, 0.902, 0.8615], ["O", 0.6389, 0.1143, 0.901], ["O", 0.7056, 0.6815, 0.5647], ["O", 0.1219, 0.1389, 0.9891], ["O", 0.4314, 0.9203, 0.7371], ["O", 0.1544, 0.8457, 0.771], ["Zr", 0.2647, 0.7209, 0.8775], ["O", 0.8382, 0.2732, 0.9086], ["Si", 0.9693, 0.8162, 0.8997], ["O", 0.1129, 0.2979, 0.7786], ["Zr", 0.7534, 0.7715, 0.6877], ["Si", 0.8315, 0.4559, 0.8109], ["O", 0.1369, 0.1208, 0.4636], ["O", 0.6931, 0.9155, 0.8187], ["O", 0.0347, 0.9461, 0.9004], ["Zr", 0.5734, 0.4292, 0.8123], ["O", 0.1125, 0.2944, 0.5511], ["O", 0.4625, 0.8805, 0.9749], ["Zr", 0.4242, 0.8834, 0.6706], ["O", 0.6284, 0.2657, 0.5794], ["O", 0.8479, 0.8268, 0.8714], ["O", 0.2858, 0.0257, 0.9472], ["O", 0.3704, 0.7763, 0.8135], ["Zr", 0.3348, 0.148, 0.6257], ["O", 0.318, 0.748, 0.662], ["Zr", 0.2833, 0.9388, 0.797], ["O", 0.7345, 0.1831, 0.493], ["Zr", 0.172, 0.0598, 0.8932], ["O", 0.1378, 0.6509, 0.7053], ["O", 0.7954, 0.3687, 0.6259], ["O", 0.5284, 0.3445, 0.7585], ["O", 0.1733, 0.0907, 0.8273], ["O", 0.8658, 0.7384, 0.7515], ["O", 0.401, 0.1528, 0.5558], ["Si", 0.4467, 0.6899, 0.7811], ["O", 0.5003, 0.0569, 0.4851], ["Si", 0.4317, 0.1717, 0.8372], ["O", 0.4481, 0.2539, 0.662], ["O", 0.727, 0.9127, 0.7286], ["Si", 0.7435, 0.2381, 0.6095], ["O", 0.9363, 0.5524, 0.8257], ["O", 0.4385, 0.9828, 0.6135], ["O", 0.8049, 0.5658, 0.6739], ["Zr", 0.8063, 0.0446, 0.5353], ["O", 0.7426, 0.3935, 0.8458], ["O", 0.6956, 0.4752, 0.9425], ["Zr", 0.0288, 0.8077, 0.7287], ["O", 0.1742, 0.1062, 0.5903], ["O", 0.5171, 0.2703, 0.95], ["O", 0.9657, 0.7681, 0.9498], ["Si", 0.2837, 0.6434, 0.6963], ["Zr", 0.562, 0.2104, 0.5231], ["O", 0.3189, 0.3451, 0.5922], ["O", 0.7535, 0.3482, 0.7093], ["O", 0.6344, 0.0332, 0.5492], ["Zr", 0.6597, 0.3042, 0.9011], ["Zr", 0.8202, 0.0599, 0.6991], ["O", 0.092, 0.5032, 0.4937], ["O", 0.5923, 0.438, 0.6655], ["O", 0.037, 0.4245, 0.6303], ["O", 0.1884, 0.5649, 0.8513], ["O", 0.1053, 0.5997, 0.9888], ["Zr", 0.5766, 0.6023, 0.9076], ["O", 0.1938, 0.7463, 0.4898], ["O", 0.1751, 0.2252, 0.659], ["O", 0.585, 0.7927, 0.6699], ["O", 0.6111, 0.6067, 0.4765], ["O", 0.7601, 0.9398, 0.9495], ["Zr", 0.7462, 0.7351, 0.8072], ["Zr", 0.0514, 0.2478, 0.6115], ["O", 0.0044, 0.4416, 0.7223], ["O", 0.1994, 0.569, 0.5688], ["O", 0.369, 0.6671, 0.7378], ["O", 0.983, 0.0819, 0.6459], ["Zr", 0.5867, 0.9649, 0.7668], ["Si", 0.2068, 0.1957, 0.792], ["O", 0.9443, 0.7374, 0.6653], ["O", 0.8907, 0.3732, 0.4696], ["O", 0.2821, 0.9692, 0.5268]]}, "definitions": "The barrier for holes is the channel's valence edge less the insulator's, and that for electrons is the insulator's conduction edge less the channel's. By our own rule, the glass's valence edge passes over one filled level for every 20 anions, which in oxides usually puts it 0.2 to 0.7 eV under the highest, and with nitrogen can put it further. Its conduction edge passes over up to as many empty levels that are spread over fewer than ten atoms.", "run_times": ["r²SCAN and HSE06 on the channel's crystal in our DFT code (8 atoms): 40 s on 16 vCPUs (AMD EPYC).", "melt, quench and vibrations of the glass with PET-MAD, 6 runs (102 atoms): 1,764 to 1,959 s each on 4 vCPUs (AMD EPYC).", "r²SCAN relaxation of the glass in our DFT code, 6 runs (102 atoms): 129 to 312 s each on 16 vCPUs (AMD EPYC, Intel Xeon).", "levels of the glass in our DFT code, once with HSE06 and twice with dielectric-dependent PBE0, 6 runs (102 atoms): 191 to 314 s each on 16 vCPUs (AMD EPYC, Intel Xeon).", "melt and quench of the insulator on the channel with PET-MAD, 10 runs (224 atoms): 493 to 1,827 s each on 16 vCPUs (AMD EPYC, Intel Xeon).", "r²SCAN relaxation of the stack in our DFT code, 10 runs (224 atoms): 147 to 304 s each on 16 vCPUs (AMD EPYC, Intel Xeon)."]}